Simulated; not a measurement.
{"formula": "Ba2InSn3", "space_group": "Cm", "property": "orbital make-up of the electronic states", "method": {"name": "r²SCAN, with Löwdin's projections of the states", "program": "our DFT code", "known_error": "In our tests on 61 crystals, our DFT code and VASP agreed within 0.05 eV on a centre and 1 point on a share nine times in ten, but another choice of orbitals often changes a share by 10 to 60% of itself, and typically moves a centre by 0.1 eV, or by 0.3 for an early metal's d and 0.7 for a metal's p."}, "notes": ["Our DFT code projects the states on free atoms' orbitals, made orthogonal by Löwdin's method, and our own script averages over energy, so counts and shares are approximate.", "A shell's centre is the mean energy of the middle 80% of its filled states, over all its element's atoms, and its marks are the means around their 10% and 90% points. Its count includes its share of the bonds, so a formally empty shell has one too.", "Energies are from the Fermi level, and states are counted down to −17 eV. A shell may have gaps between its marks, so its centre is a mean and needn't be a level. Weight in a distant band can pull a mark far out, and the centre too.", "Densities of states are of both spins, and are converged to about 5%, except beside narrow peaks and in dips. Those at the Fermi level are averaged over about 0.1 eV, so beside a steep edge they take in its tail.", "The rest of the states lies in shells that aren't named, such as most elements' outer s, or in no orbital, as between the atoms. Most metals' empty p shells aren't projected on, so their neighbours' counts and shares take in part of that weight.", "The empty d shell of Ba is projected on for the shares, and not for the counts.", "The d shell of Ba is wide enough to take in part of the neighbours' states, so its weight at the Fermi level can be too high.", "These states are calculated without spin–orbit coupling, which would split Ba 5p, In 5p and Sn 5p."], "values": {"filled_shells": {"Ba 5p": {"electrons_per_atom": 6.0, "centre_eV": -13.99, "lower_mark_eV": -14.1, "upper_mark_eV": -13.8}, "In 5s": {"electrons_per_atom": 1.3, "centre_eV": -5.46, "lower_mark_eV": -8.3, "upper_mark_eV": -2.3}, "In 5p": {"electrons_per_atom": 2.4, "centre_eV": -2.3, "lower_mark_eV": -8.1, "upper_mark_eV": -0.4}, "Sn 5s": {"electrons_per_atom": 1.5, "centre_eV": -7.31, "lower_mark_eV": -9.1, "upper_mark_eV": -3.8}, "Sn 5p": {"electrons_per_atom": 3.1, "centre_eV": -2.27, "lower_mark_eV": -6.4, "upper_mark_eV": -0.7}}, "states_at_the_fermi_level_per_eV_per_atom": 0.43, "mean_states_per_eV_per_atom_in_ranges_from_the_fermi_level": {"−1.5 to 0 eV": 0.5, "−0.3 to 0 eV": 0.45, "0 to 0.3 eV": 0.35, "0 to 1.5 eV": 0.34}, "shares_at_the_fermi_level_percent": {"Ba 5d": 36, "Sn 5p": 35, "In 5p": 18, "Sn 5s": 3, "In 5s": 3, "the rest": 6}, "states_at_the_fermi_level_per_eV_per_atom_of_its_element": {"Ba 5d": 0.46, "In 5s": 0.069, "In 5p": 0.45, "Sn 5s": 0.024, "Sn 5p": 0.3}}, "structure": {"cell": {"a": 13.691, "b": 4.765, "c": 8.256, "beta": 127.16}, "sites": [["Ba", "2a", 0, 0, 0], ["Ba", "2a", 0.4965, 0, 0.4974], ["In", "2a", 0.203, 0, 0.5353], ["Sn", "2a", 0.2948, 0, 0.9591], ["Sn", "2a", 0.7028, 0, 0.0379], ["Sn", "2a", 0.7894, 0, 0.4592]], "relaxed_in": "r²SCAN", "starting_structure": "a calculated one from the Alexandria database"}, "ground_state": {"method": "r²SCAN", "program": "our DFT code", "energy_above_hull_meV_per_atom": 25, "magnetic_order": "none"}, "notes_on_the_results": {"notes": ["Within 1.5 eV of the Fermi level the density of states, per eV and atom and averaged over about 0.1 eV, is highest (0.75) at −1.05 eV. It stays above half of that from −2.78 to −0.73 eV, which reaches beyond those 1.5 eV. Within 1.5 eV of the Fermi level it is lowest (0.14) at +0.60 eV."]}, "run_times": {"this_property": ["Our DFT code, r²SCAN single point with density of states, 2 runs (6 atoms, 9×9×9 k-mesh, 16×16×16 k-mesh for the density of states): 2.1 to 2.8 min each on 16 vCPUs (AMD EPYC).", "Of these, the runs added for the analysis of the shells (methods run: r²SCAN) used 44 vCPU-minutes.", "Of these, the runs added for the analysis of the Fermi level (methods run: r²SCAN) used 33 vCPU-minutes.", "A calculation may also rest on runs that weren't added for it."]}}